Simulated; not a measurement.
{"formula": "MnNbMoO6", "space_group": "P4_2nm", "property": "electric field gradients and quadrupole couplings", "method": {"name": "r²SCAN+U (U = 1.7 eV on Mn and 2.7 eV on Mo)", "program": "dft", "known_error": "In our tests on 74 crystals, none a known magnet or with a U, 83 quadrupole couplings lay typically 10% from the measured ones, but small ones can be far off, and in four salts with nearly degenerate d orbitals Fe's Mössbauer splittings were mostly 1.6 to 3 times too large."}, "notes": ["The gradients are for atoms at rest. Vzz is the tensor's principal value of largest size. A coupling is the size of eQVzz/h, for the isotope's tabulated quadrupole moment Q (Stone, IAEA, INDC(NDS)-0833, 2021). A site's number counts its element's sites in the structure's order.", "The gradients are those of the magnetic state, whose order, uneven filling of the orbitals or slight distortion can give a site a gradient or an asymmetry that the structure's symmetry forbids. Where it makes a site's atoms differ, the largest is given. An NQR line leaves out the hyperfine field of that order, which would split it.", "The remaining notes are on the crystal's structure and ground state.", "The gap in r²SCAN+U may be too narrow, but a U on Mo or W can also open a gap in a crystal that is really a metal.", "r²SCAN+U can choose the wrong magnetic order, or give one to a crystal that really has none."], "caution": "Some of these results are doubtful; see the notes after them.", "values": {"sites": {"Mn": {"Vzz_1e21_V_per_m2": -4.54, "asymmetry": 0.51, "isotope": "55Mn", "quadrupole_coupling_size_MHz": 36.3, "highest_NQR_line_MHz": 10.4}, "Nb": {"Vzz_1e21_V_per_m2": -10.9, "asymmetry": 0.79, "Vzz_axis": "at right angles to c (towards a neighbouring O)", "isotope": "93Nb", "quadrupole_coupling_size_MHz": 84.6, "highest_NQR_line_MHz": 13.4}, "Mo": {"Vzz_1e21_V_per_m2": -1.63, "asymmetry": 0.65, "isotope": "95Mo", "quadrupole_coupling_size_MHz": 0.866, "highest_NQR_line_MHz": 0.243}, "O1": {"Vzz_1e21_V_per_m2": 3.38, "asymmetry": 0.41, "isotope": "17O", "quadrupole_coupling_size_MHz": 2.09, "highest_NQR_line_MHz": 0.608}, "O2": {"Vzz_1e21_V_per_m2": -2.93, "asymmetry": 0.51, "isotope": "17O", "quadrupole_coupling_size_MHz": 1.81, "highest_NQR_line_MHz": 0.52}, "O3": {"Vzz_1e21_V_per_m2": 2.79, "asymmetry": 0.98, "isotope": "17O", "quadrupole_coupling_size_MHz": 1.72, "highest_NQR_line_MHz": 0.458}}}, "structure": {"cell": {"a": 4.697, "c": 9.436}, "sites": [["Mn", "2a", 0, 0, 0], ["Nb", "2a", 0, 0, 0.3413], ["Mo", "2a", 0, 0, 0.6666], ["O", "4c", 0.1898, 0.1898, 0.499], ["O", "4c", 0.2081, 0.2081, 0.8225], ["O", "4c", 0.215, 0.215, 0.1787]], "relaxed_in": "r²SCAN+U (U = 1.7 eV on Mn and 2.7 eV on Mo)", "starting_structure": "a calculated one from the Alexandria database"}, "ground_state": {"method": "r²SCAN+U", "program": "dft", "energy_above_hull_meV_per_atom": 52, "magnetic_order": "antiferromagnetic"}, "notes_on_the_results": {"notes": ["By Löwdin's projections, Nb's d orbitals hold 3.00 electrons, and dxy + dx²−y² − (dxz + dyz)/2 − dz² is −0.15, with z along the axis of Vzz. These counts move charge from anions to cations, so they compare only between sites with like neighbours, and to about 0.03 electron. A positive imbalance makes Vzz more positive, but uneven p orbitals, which aren't counted, often outweigh it.", "Where the asymmetry is near 1, Vzz's sign and axis say little.", "The remaining notes are on the crystal's structure and ground state.", "The electrons with a U may settle in several states, and this is the lowest that a search found in this cell."]}, "run_times": {"this_property": ["r²SCAN+U single point with electric field gradients (36 atoms, 100 k-points, spin-polarised): 36 s on 16 vCPUs (AMD EPYC).", "r²SCAN+U single point (36 atoms, 100 k-points, spin-polarised): 40 s on 16 vCPUs (AMD EPYC).", "Together these used 20 vCPU-minutes."]}}